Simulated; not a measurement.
{"formula": "Na2Cu2ZrS4", "space_group": "C2/m", "property": "point defect", "of": {"defect": "Al on Zr's site"}, "method": {"name": "HSE06 supercell at one k-point, with the atoms held where r²SCAN left them after a search in PBEsol, and corrected for its size", "program": "VASP 6.6.1, with our DFT code for the band gap and the permittivities, and pydefect 0.10.1 for the correction"}, "notes": ["Charges from +1 to −1 were calculated, in a supercell of 54 atoms whose images lie 9.5 Å apart. There, at one mean-value k-point, away from Γ, VASP relaxed eight defect structures with PBEsol, and then, with r²SCAN, the best at each charge that the defect held. A relaxation stops, often at its first step in the second functional, once it is predicted to gain under 4 meV more in the first or 8 meV in the second, and that gain is counted. One that runs out of steps may have up to 50 meV left. The size correction (after Kumagai and Oba) uses a static permittivity of 12 to 33 by axis, from our DFT code's perturbation theory with r²SCAN. That functional gives this crystal a direct gap of only 0.11 eV, so the permittivity is a rough one, from a coarse k-mesh that avoids the points of high symmetry.", "Only the nearest neighbours are listed, so longer bonds may be left out.", "The remaining notes are on the crystal's structure and ground state.", "r²SCAN puts Cu's and Ag's filled d levels too high, so such a compound's gap is typically 0.6 to 1.1 eV too narrow, and can close."], "caution": "Some of these results are doubtful; see the notes after them.", "structure": {"cell": {"a": 13.676, "b": 3.728, "c": 7.068, "beta": 112.45}, "sites": [["Na", "4i", 0.138, 0, 0.5591], ["Cu", "4i", 0.32, 0, 0.0116], ["Zr", "2a", 0, 0, 0], ["S", "4i", 0.2045, 0, 0.2008], ["S", "4i", 0.4891, 0, 0.2469]], "relaxed_in": "r²SCAN", "starting_structure": "a calculated one from the Materials Project"}, "values": {"host_band_gap_eV": 0.73, "stable_charges": [0, -1], "transition_levels": [{"charges": "0/-1", "above_valence_band_eV": null, "below_conduction_band_eV": null}]}, "ground_state": {"method": "r²SCAN", "program": "our DFT code", "energy_above_hull_meV_per_atom": 1, "magnetic_order": "none"}, "notes_on_the_results": {"notes": ["VASP then ran HSE06 on two of the defect's structures and on the perfect cell, with the atoms held. Those are the states that were stable in r²SCAN or might become so, and the hybrid hasn't tested any other charge. The valence-band top is the perfect cell's highest level, moved by r²SCAN's step from its k-point to the true top, and the gap of 0.7 eV is HSE06's by our DFT code.", "A carrier is widely spread in the hybrid. In so small a cell its exchange with itself and the size correction then make its level too deep, so that isn't settled. In our tests such acceptors came out 0.15 to 0.35 eV deeper than measured.", "As the Fermi level rises through the gap, the defect's charge goes from 0 to −1. (0/−1) isn't settled, and came out 0.24 eV above the valence-band top and 0.49 eV below the conduction-band bottom. No positive state was found to be stable in the gap.", "Counting from the valence-band top, the study from r²SCAN's energies, in the same gap, has (0/−1) at 0.06 eV.", "At a charge of −1, it has 6 S at 2.48 Å and 4 Cu at 3.23 Å, where Zr had 6 S at 2.60 Å and 4 Cu at 3.11 Å. At a charge of 0, with one unpaired electron, it has 6 S at 2.48 Å and 4 Cu at 3.23 Å, where Zr had 6 S at 2.60 Å and 4 Cu at 3.11 Å.", "At a charge of 0 a carrier has a wide orbital, which in so small a cell gains up to 0.13 eV too much by exchange with itself, so it may be bound that much less.", "Not every starting structure settled in the search for a distortion that traps a hole at a charge of −1, so a lower state at a charge of 0 may have been missed."], "on_the_method": {"known_error": "Only two deep acceptors' levels were checked, which were 0.06 and 0.13 eV deeper than measured."}}, "run_times": {"this_property": ["Our DFT code, r²SCAN single point (9 atoms, 60 k-points): 8 s on 4 vCPUs (Intel Xeon).", "Our DFT code, HSE06 single point with band energies, 2 runs (9 atoms, 108 k-points): 36 s (bands at 1 k-point) and 93 s (bands at 5 k-points) on 16 vCPUs.", "Our DFT code, HSE06 single point (9 atoms, 108 k-points): 43 s on 16 vCPUs (Intel Xeon).", "Our DFT code, r²SCAN single point with band energies (9 atoms, 108 k-points, bands at 4 k-points): 11 s on 4 vCPUs (Intel Xeon).", "Our DFT code, r²SCAN DFPT permittivity and Born charges with their ground state (9 atoms, 60 k-points): 48 s on 16 vCPUs (AMD EPYC).", "Our DFT code, r²SCAN DFPT Γ-point phonons with their ground state (9 atoms, 60 k-points): 7.0 min on 16 vCPUs (Intel Xeon).", "pydefect, finite-size charge corrections, 8 runs: 2 to 3 s each on 4 vCPUs, summing to 18 s.", "Its runs, timed or not, include those on the perfect crystal, and the semilocal search for the defect's structures."]}}